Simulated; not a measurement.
{"formula": "Rb2Mn(SeO4)2·6H2O", "space_group": "P2_1/c", "property": "a calculation that gave no result", "of": {"calculation": "Bader's analysis"}, "method": {"name": "Bader's analysis, for the crystal as relaxed in r²SCAN+U (U = 1.7 eV on Mn)", "program": "dft"}, "notes": ["The remaining notes are on the crystal's structure and ground state.", "In our tests on oxides of divalent Mn or Ni, the gap in r²SCAN with a U was mostly too narrow, by up to 1.8 eV.", "r²SCAN+U can choose the wrong magnetic order, or give one to a crystal that really has none."], "caution": "The crystal's structure or ground state is in some doubt; see the notes after the results.", "structure": {"cell": {"a": 6.392, "b": 12.702, "c": 9.399, "beta": 104.88}, "sites": [["Rb", "4e", 0.3427, 0.156, 0.6361], ["Mn", "2a", 0, 0, 0], ["H", "4e", 0.0082, 0.6884, 0.6518], ["H", "4e", 0.0749, 0.5996, 0.7718], ["H", "4e", 0.0994, 0.1265, 0.2492], ["H", "4e", 0.3203, 0.0908, 0.2167], ["H", "4e", 0.3347, 0.643, 0.5244], ["H", "4e", 0.345, 0.5615, 0.4014], ["Se", "4e", 0.2713, 0.6357, 0.093], ["O", "4e", 0.0217, 0.1151, 0.826], ["O", "4e", 0.0397, 0.678, 0.12], ["O", "4e", 0.1706, 0.1126, 0.1704], ["O", "4e", 0.2293, 0.5661, 0.9411], ["O", "4e", 0.3017, 0.5695, 0.4938], ["O", "4e", 0.3997, 0.5605, 0.2315], ["O", "4e", 0.4294, 0.7368, 0.0847]], "relaxed_in": "r²SCAN+U (U = 1.7 eV on Mn)", "starting_structure": "a measured one from the Crystallography Open Database"}, "ground_state": {"method": "r²SCAN+U", "program": "dft", "energy_above_hull_meV_per_atom": 0, "magnetic_order": "ferromagnetic", "kind_of_order_is_decided_in_this_method": false}, "notes_on_the_results": {"notes": ["The DFT code has no result, since this run didn't finish.", "The remaining notes are on the crystal's structure and ground state.", "The magnetic order is undecided, since the lowest states are too close to rank with confidence."]}, "run_times": {"this_calculation": ["r²SCAN+U single point with Bader charges, stopped by an error, 3 runs (62 atoms, 48 k-points, spin-polarised): 5.4 to 16 min each on 16 vCPUs, summing to 27 min."]}}